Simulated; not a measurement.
{"series": "Ions by the loss of F from SiMeₙF, in the gas", "what_changes": "the number of Me ligands, n", "about": "These values are gathered from the members' own records, and the series may have further members that aren't given here. A pair of members is compared in the methods that have both. The methods disagree on it if two put it in opposite orders, each by more than any stated margin, and it's otherwise too close to tell if one is within that margin. Signs are counted likewise. A percentage is null where the mean size is within the margin. Agreement between methods doesn't show that they're right.", "quantities": [{"quantity": "the threshold at 0 K of dissociative attachment, with the electron on what is lost, in eV", "methods_and_checks": ["A threshold is the least energy that an electron has to bring for the parts at rest, with no barrier or resonance calculated, and a negative one means that the step gives out energy. Single points in PySCF, in a triple-zeta basis with diffuse functions (quadruple zeta for CCSD(T)), on ωB97X-D3(BJ) structures, with a shared spin–orbit shift and, unless the value is vertical, zero-point energy. A member may never have been made. Each ion has the lowest form that any start reached. Other isomers weren't searched for, and may lie lower. Thresholds of attachment aren't checked against measurements."], "members": [{"member": "e⁻ + SiF → Si + F⁻", "ωB97M-V": 2.8, "PBE0-D3(BJ)": 2.72, "r²SCAN-D4": 2.75, "B2GP-PLYP-D3(BJ)": 2.68, "CCSD(T)": 2.7}, {"member": "e⁻ + SiMeF → SiMe + F⁻", "ωB97M-V": 3.05, "PBE0-D3(BJ)": 2.88, "r²SCAN-D4": 2.92, "B2GP-PLYP-D3(BJ)": 2.91, "CCSD(T)": 2.97}, {"member": "e⁻ + SiMe2F → SiMe2 + F⁻", "ωB97M-V": 2.04, "PBE0-D3(BJ)": 2.32, "r²SCAN-D4": 2.49, "B2GP-PLYP-D3(BJ)": 2.2, "CCSD(T)": 2.14}, {"member": "e⁻ + SiMe3F → SiMe3 + F⁻", "ωB97M-V": 3.59, "PBE0-D3(BJ)": 3.39, "r²SCAN-D4": 3.43, "B2GP-PLYP-D3(BJ)": 3.46, "CCSD(T)": 3.55}], "agreement": {"margin": 0.05, "all methods": {"on_each_member's_sign": {"agree": 4, "disagree": 0}, "on_each_pair's_order": {"agree": 6, "disagree": 0}}, "PBE0-D3(BJ) against ωB97M-V": {"on_each_member's_sign": {"agree": 4, "disagree": 0}, "on_each_pair's_order": {"agree": 6, "disagree": 0}, "mean_difference": -0.0425, "mean_absolute_difference_as_percent_of_the_mean_size": 6.4, "mean_absolute_difference_in_changes_between_members_as_percent_of_their_mean_size": 31.2}, "r²SCAN-D4 against ωB97M-V": {"on_each_member's_sign": {"agree": 4, "disagree": 0}, "on_each_pair's_order": {"agree": 6, "disagree": 0}, "mean_difference": 0.0275, "mean_absolute_difference_as_percent_of_the_mean_size": 6.9, "mean_absolute_difference_in_changes_between_members_as_percent_of_their_mean_size": 39.0}, "B2GP-PLYP-D3(BJ) against ωB97M-V": {"on_each_member's_sign": {"agree": 4, "disagree": 0}, "on_each_pair's_order": {"agree": 6, "disagree": 0}, "mean_difference": -0.0575, "mean_absolute_difference_as_percent_of_the_mean_size": 4.8, "mean_absolute_difference_in_changes_between_members_as_percent_of_their_mean_size": 18.6}, "CCSD(T) against ωB97M-V": {"on_each_member's_sign": {"agree": 4, "disagree": 0}, "on_each_pair's_order": {"agree": 6, "disagree": 0}, "mean_difference": -0.03, "mean_absolute_difference_as_percent_of_the_mean_size": 2.8, "mean_absolute_difference_in_changes_between_members_as_percent_of_their_mean_size": 13.1}}}, {"quantity": "the threshold at 0 K of dissociative ionisation, in eV", "methods_and_checks": ["A threshold is the least energy that an electron has to bring for the parts at rest, with no barrier or resonance calculated, and a negative one means that the step gives out energy. Single points in PySCF, in a triple-zeta basis with diffuse functions (quadruple zeta for CCSD(T)), on ωB97X-D3(BJ) structures, with a shared spin–orbit shift and, unless the value is vertical, zero-point energy. A member may never have been made. Each ion has the lowest form that any start reached. Other isomers weren't searched for, and may lie lower. The check that follows covers only the members that are marked as within it. On 16 measured thresholds of dissociative ionisation (of halomethanes, three hydrides and three carbonyls), ωB97M-V is off by a mean of 0.25 eV (2.1%), which passes the limit of 3% that was set beforehand, as do its trends."], "members": [{"member": "e⁻ + SiF → Si⁺ + F + 2 e⁻", "ωB97M-V": 14.03, "PBE0-D3(BJ)": 14.14, "r²SCAN-D4": 14.33, "B2GP-PLYP-D3(BJ)": 14.03, "CCSD(T)": 14.16}, {"member": "e⁻ + SiMeF → SiMe⁺ + F + 2 e⁻", "ωB97M-V": 13.17, "PBE0-D3(BJ)": 13.2, "r²SCAN-D4": 13.38, "B2GP-PLYP-D3(BJ)": 13.21, "CCSD(T)": 13.33}, {"member": "e⁻ + SiMe2F → SiMe2⁺ + F + 2 e⁻", "ωB97M-V": 13.12, "PBE0-D3(BJ)": 13.11, "r²SCAN-D4": 13.26, "B2GP-PLYP-D3(BJ)": 13.19, "CCSD(T)": 13.33}, {"member": "e⁻ + SiMe3F → SiMe3⁺ + F + 2 e⁻", "ωB97M-V": 12.98, "PBE0-D3(BJ)": 12.84, "r²SCAN-D4": 13.01, "B2GP-PLYP-D3(BJ)": 12.98, "CCSD(T)": 13.15}], "agreement": {"margin": 0.05, "all methods": {"on_each_member's_sign": {"agree": 4, "disagree": 0}, "on_each_pair's_order": {"agree": 5, "disagree": 0, "too_close_to_tell": 1}}, "PBE0-D3(BJ) against ωB97M-V": {"on_each_member's_sign": {"agree": 4, "disagree": 0}, "on_each_pair's_order": {"agree": 5, "disagree": 0, "too_close_to_tell": 1}, "mean_difference": -0.0025, "mean_absolute_difference_as_percent_of_the_mean_size": 0.5, "mean_absolute_difference_in_changes_between_members_as_percent_of_their_mean_size": 24.7}, "r²SCAN-D4 against ωB97M-V": {"on_each_member's_sign": {"agree": 4, "disagree": 0}, "on_each_pair's_order": {"agree": 5, "disagree": 0, "too_close_to_tell": 1}, "mean_difference": 0.17, "mean_absolute_difference_as_percent_of_the_mean_size": 1.3, "mean_absolute_difference_in_changes_between_members_as_percent_of_their_mean_size": 27.5}, "B2GP-PLYP-D3(BJ) against ωB97M-V": {"on_each_member's_sign": {"agree": 4, "disagree": 0}, "on_each_pair's_order": {"agree": 5, "disagree": 0, "too_close_to_tell": 1}, "mean_difference": 0.0275, "mean_absolute_difference_as_percent_of_the_mean_size": 0.2, "mean_absolute_difference_in_changes_between_members_as_percent_of_their_mean_size": 7.8}, "CCSD(T) against ωB97M-V": {"on_each_member's_sign": {"agree": 4, "disagree": 0}, "on_each_pair's_order": {"agree": 5, "disagree": 0, "too_close_to_tell": 1}, "mean_difference": 0.168, "mean_absolute_difference_as_percent_of_the_mean_size": 1.3, "mean_absolute_difference_in_changes_between_members_as_percent_of_their_mean_size": 7.8}}}, {"quantity": "the threshold at 0 K of dissociative attachment, with the electron on what remains, in eV", "methods_and_checks": ["A threshold is the least energy that an electron has to bring for the parts at rest, with no barrier or resonance calculated, and a negative one means that the step gives out energy. Single points in PySCF, in a triple-zeta basis with diffuse functions (quadruple zeta for CCSD(T)), on ωB97X-D3(BJ) structures, with a shared spin–orbit shift and, unless the value is vertical, zero-point energy. A member may never have been made. Each ion has the lowest form that any start reached. Other isomers weren't searched for, and may lie lower. Thresholds of attachment aren't checked against measurements."], "members": [{"member": "e⁻ + SiF → Si⁻ + F", "ωB97M-V": 4.85, "PBE0-D3(BJ)": 4.5, "r²SCAN-D4": 4.52, "B2GP-PLYP-D3(BJ)": 4.78, "CCSD(T)": 4.64}, {"member": "e⁻ + SiMeF → SiMe⁻ + F", "ωB97M-V": 5.68, "PBE0-D3(BJ)": 5.2, "r²SCAN-D4": 5.21, "B2GP-PLYP-D3(BJ)": 5.51, "CCSD(T)": 5.48}, {"member": "e⁻ + SiMe2F → SiMe2⁻ + F", "ωB97M-V": 5.06, "PBE0-D3(BJ)": 4.99, "r²SCAN-D4": 5.12, "B2GP-PLYP-D3(BJ)": 5.14, "CCSD(T)": 5.04}, {"member": "e⁻ + SiMe3F → SiMe3⁻ + F", "ωB97M-V": 6.01, "PBE0-D3(BJ)": 5.89, "r²SCAN-D4": 6.03, "B2GP-PLYP-D3(BJ)": 6.04, "CCSD(T)": 5.98}], "agreement": {"margin": 0.05, "all methods": {"on_each_member's_sign": {"agree": 4, "disagree": 0}, "on_each_pair's_order": {"agree": 6, "disagree": 0}}, "PBE0-D3(BJ) against ωB97M-V": {"on_each_member's_sign": {"agree": 4, "disagree": 0}, "on_each_pair's_order": {"agree": 6, "disagree": 0}, "mean_difference": -0.255, "mean_absolute_difference_as_percent_of_the_mean_size": 4.7, "mean_absolute_difference_in_changes_between_members_as_percent_of_their_mean_size": 35.6}, "r²SCAN-D4 against ωB97M-V": {"on_each_member's_sign": {"agree": 4, "disagree": 0}, "on_each_pair's_order": {"agree": 6, "disagree": 0}, "mean_difference": -0.18, "mean_absolute_difference_as_percent_of_the_mean_size": 4.1, "mean_absolute_difference_in_changes_between_members_as_percent_of_their_mean_size": 47.3}, "B2GP-PLYP-D3(BJ) against ωB97M-V": {"on_each_member's_sign": {"agree": 4, "disagree": 0}, "on_each_pair's_order": {"agree": 6, "disagree": 0}, "mean_difference": -0.0325, "mean_absolute_difference_as_percent_of_the_mean_size": 1.6, "mean_absolute_difference_in_changes_between_members_as_percent_of_their_mean_size": 20.7}, "CCSD(T) against ωB97M-V": {"on_each_member's_sign": {"agree": 4, "disagree": 0}, "on_each_pair's_order": {"agree": 6, "disagree": 0}, "mean_difference": -0.115, "mean_absolute_difference_as_percent_of_the_mean_size": 2.1, "mean_absolute_difference_in_changes_between_members_as_percent_of_their_mean_size": 18.0}}}]}